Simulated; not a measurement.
{"formula": "BaGe2Te4", "space_group": "I4/m", "property": "orbital make-up of the electronic states", "method": {"name": "r²SCAN+rVV10, with Löwdin's projections of the states", "program": "our DFT code", "known_error": "In our tests on 61 crystals, our DFT code and VASP agreed within 0.05 eV on a centre and 1 point on a share nine times in ten, but another choice of orbitals often changes a share by 10 to 60% of itself, and typically moves a centre by 0.1 eV, or by 0.3 for an early metal's d and 0.7 for a metal's p."}, "notes": ["Our DFT code projects the states on free atoms' orbitals, made orthogonal by Löwdin's method, and our own script averages over energy, so counts and shares are approximate.", "A shell's centre is the mean energy of the middle 80% of its filled states, over all its element's atoms, and its marks are the means around their 10% and 90% points. Its count includes its share of the bonds, so a formally empty shell has one too.", "Energies are from the Fermi level, and states are counted down to −17 eV. A shell may have gaps between its marks, so its centre is a mean and needn't be a level. Weight in a distant band can pull a mark far out, and the centre too.", "Densities of states are of both spins, and are converged to about 5%, except beside narrow peaks and in dips. Those at the Fermi level are averaged over about 0.1 eV, so beside a steep edge they take in its tail.", "The rest of the states lies in shells that aren't named, such as most elements' outer s, or in no orbital, as between the atoms. Most metals' empty p shells aren't projected on, so their neighbours' counts and shares take in part of that weight.", "The empty d shell of Ba is projected on for the shares, and not for the counts.", "The d shell of Ba is wide enough to take in part of the neighbours' states, so its weight at the Fermi level can be too high.", "These states are calculated without spin–orbit coupling, which would split Ba 5p and Te 5p."], "structure": {"cell": {"a": 8.59, "c": 6.553}, "sites": [["Ba", "2a", 0, 0, 0], ["Ge", "4d", 0, 0.5, 0.25], ["Te", "8h", 0.2072, 0.3559, 0]], "relaxed_in": "r²SCAN+rVV10", "starting_structure": "a calculated one from the Alexandria database"}, "values": {"filled_shells": {"Ba 5p": {"electrons_per_atom": 6.0, "centre_eV": -14.53, "lower_mark_eV": -14.6, "upper_mark_eV": -14.4}, "Ge 4s": {"electrons_per_atom": 1.7, "centre_eV": -8.48, "lower_mark_eV": -13.0, "upper_mark_eV": -1.5}, "Ge 4p": {"electrons_per_atom": 2.3, "centre_eV": null, "lower_mark_eV": null, "upper_mark_eV": -2.1}, "Te 5s": {"electrons_per_atom": 1.8, "centre_eV": -11.41, "lower_mark_eV": -13.0, "upper_mark_eV": -7.0}, "Te 5p": {"electrons_per_atom": 4.4, "centre_eV": -3.0, "lower_mark_eV": -5.9, "upper_mark_eV": -1.3}}, "states_at_the_fermi_level_per_eV_per_atom": 0.26, "mean_states_per_eV_per_atom_in_ranges_from_the_fermi_level": {"−1.5 to 0 eV": 0.25, "−0.3 to 0 eV": 0.24, "0 to 0.3 eV": 0.23, "0 to 1.5 eV": 0.25}, "shares_at_the_fermi_level_percent": {"Te 5p": 54, "Ge 4s": 21, "Ge 4p": 14, "Ba 5d": 6, "Te 5s": 2, "the rest": 4}, "states_at_the_fermi_level_per_eV_per_atom_of_its_element": {"Ba 5d": 0.11, "Ge 4s": 0.18, "Ge 4p": 0.12, "Te 5s": 0.01, "Te 5p": 0.24}}, "ground_state": {"method": "r²SCAN+rVV10", "program": "our DFT code", "energy_above_hull_meV_per_atom": 123, "magnetic_order": "none"}, "notes_on_the_results": {"notes": ["Part of Ge 4p lies far down, among the s bands, which pull its lower mark down to −11.8 eV, and can pull its centre too, which comes out at −4.91 eV, so neither is given as a value.", "Within 1.5 eV of the Fermi level the density of states, per eV and atom and averaged over about 0.1 eV, is highest (0.85) at the lower end of that range. Within 1.5 eV of the Fermi level it is lowest (0.035) at −1.15 eV."]}, "run_times": {"this_property": ["Our DFT code, r²SCAN+rVV10 single point with density of states, 2 runs (7 atoms, 7×7×7 k-mesh, 13×13×13 k-mesh for the density of states): 15 to 21 s each on 16 vCPUs (AMD EPYC).", "Of these, the runs added for the analysis of the shells (methods run: r²SCAN+rVV10) used 5.6 vCPU-minutes.", "Of these, the runs added for the analysis of the Fermi level (methods run: r²SCAN+rVV10) used 4.0 vCPU-minutes.", "A calculation may also rest on runs that weren't added for it."]}}